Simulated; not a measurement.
{"formula": "NiAuF6", "space_group": "C2/c", "property": "magnetic ground state among collinear orders", "method": {"name": "r²SCAN+U (U = 2.4 eV on Ni)", "program": "dft", "known_error": "On oxides and halides with a U in our tests, it told rightly whether a magnet has a net moment or is an antiferromagnet in 158 of 184, missed measured ordered moments by 0.3 μB on average, and gave an order to 10 of 11 that really have none. Its competing phases and elements may have used any of our builds. Put on one zero, their energies agreed within 0.13 meV per atom in nine of ten, but about one magnetic run in fifty ended in another state."}, "notes": ["The moments are spins alone, and a site's is that within a sphere whose radius is about 0.4 of its atom's shortest bond.", "A label such as F2 counts that element's sites, in the structure's order.", "The values with spin–orbit coupling rest on a further run, with no atom moved and the spins started along c. All the others leave it out."], "caution": "Some of these results are doubtful; see the notes after them.", "structure": {"cell": {"a": 4.992, "b": 8.355, "c": 9.411, "beta": 93.05}, "sites": [["Ni", "4e", 0, 0.3372, 0.25], ["Au", "4a", 0, 0, 0], ["F", "8f", 0.1523, 0.1659, 0.1263], ["F", "8f", 0.1576, 0.4928, 0.1304], ["F", "8f", 0.1626, 0.1664, 0.6223]], "relaxed_in": "r²SCAN+U (U = 2.4 eV on Ni)", "starting_structure": "a calculated one from the Alexandria database"}, "values": {"magnetic_order": "ferrimagnetic", "kind_of_order_is_decided_in_this_method": true, "net_moment_μB_per_formula_unit": 1.0, "magnetisation_T": 0.12, "site_moments_μB": {"Ni": 1.66, "Au": -0.37, "F2": -0.16}, "with_spin_orbit": {"sizes_of_spin_moments_μB": {"Ni": 1.66, "Au": 0.36, "F": {"from": 0.0, "to": 0.15}}, "net_spin_moment_μB_per_formula_unit": 1.02}, "without_it_on_the_same_k_points": {"sizes_of_spin_moments_μB": {"Ni": 1.66, "Au": 0.37, "F": {"from": 0.0, "to": 0.16}}, "net_spin_moment_μB_per_formula_unit": 1.0}, "list_of_orders_from_another_structure_or_filling": [{"order": "parallel spins on Ni with Au opposed", "energy_meV_per_magnetic_atom": 0}, {"order": "spins opposed in none of the Ni–Ni pairs at 4.91 Å and all at 5.45 Å (0.5 μB on Au)", "energy_meV_per_magnetic_atom": 23}, {"order": "spins opposed in 1/3 of the Ni–Ni pairs at 4.91 Å and 2/3 at 5.45 Å (0.5 μB on Au)", "energy_meV_per_magnetic_atom": 33}, {"order": "spins opposed in 2/3 of the Ni–Ni pairs at 4.91 Å and 1/3 at 5.45 Å (0.5 μB on Au)", "energy_meV_per_magnetic_atom": 46}]}, "ground_state": {"method": "r²SCAN+U", "program": "dft", "energy_above_hull_meV_per_atom": 54}, "notes_on_the_results": {"notes": ["By their coarse meshes of k-points, the list's energies can be several meV off.", "The runs in the list of orders had another structure, spin state or filling of the orbitals than the ground state, so their energies don't measure the coupling of its spins.", "The crystal's relaxation began in space group P-31c with 16 atoms in the primitive cell, and didn't keep that symmetry.", "This is the lowest state found from 14 collinear starts. The list's distances and energies, per Ni, are from rougher runs with fewer k-points, on the structure to which parallel spins first relaxed. With the two compared states relaxed and with the full k-points, the best other state whose large spins aren't parallel (spins opposed in 2/3 of the pairs at 4.91 Å and 2/3 at 5.45 Å) lies 10.7 meV per Ni higher. The list leaves out further states, from +47 up.", "Parallel spins gain 197 meV per Ni on leaving the crystal's symmetry, under which the electrons share a degenerate level's orbitals equally. That comes from filling some of those orbitals rather than others, together with the distortion, and mostly from the filling if the atoms hardly move.", "The crystal has moments on Au, which has no U, and in our tests on such compounds the gap in r²SCAN+U was typically a third of HSE06's."]}}